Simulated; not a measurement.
{"formula": "Ni2HfSb", "space_group": "P6_3/mmc", "property": "relaxed structure and formation energy", "method": {"name": "r²SCAN", "program": "dft", "known_error": "On compounds other than oxides and halides in our tests, it missed measured formation enthalpies by 0.06 eV per atom and volumes by 1.6% on average. Its competing phases and elements may have used one too. Put on one zero, their energies agreed within 0.13 meV per atom in nine of ten, but about one magnetic run in fifty ended in another state."}, "notes": ["A learned potential took the relaxation's first steps, and DFT finished it. No distortion of lower symmetry was looked for, except any that an order of spins or orbitals brings, so the crystal may be unstable against one.", "The values with spin–orbit coupling rest on a further run, with no atom moved. All the others leave it out.", "The hull is built from a list of measured and predicted phases of these elements, in the same method. Most of those were relaxed by a learned potential and then loosely by DFT, which in a few left the potential's cell as it was.", "In our tests the cohesive energies of 22 transition metals missed by 0.4 eV per atom on average, and a compound carries its elements' errors in proportion.", "The states at the Fermi level are averaged over about 0.1 eV.", "The formation energy is relative to ferromagnetic fcc Ni, hcp Hf and rhombohedral Sb.", "The relaxed crystal is itself among the listed phases, one from the Materials Project."], "caution": "Some of these results are doubtful; see the notes after them.", "values": {"formation_energy_eV_per_atom": -0.54, "energy_above_hull_meV_per_atom": 50, "cohesive_energy_eV_per_atom": 5.09, "band_gap_eV": 0.0, "states_at_fermi_level_per_eV_per_atom": 0.66, "unenhanced_sommerfeld_coefficient_mJ_per_K2_per_mol_of_atoms": 1.56, "density_g_per_cm3": 11.15, "volume_Å3_per_atom": 15.55, "magnetic_order": "none", "formation_energy_with_spin_orbit_eV_per_atom": -0.537, "band_gap_with_spin_orbit_eV": 0.0, "states_at_fermi_level_with_spin_orbit_per_eV_per_atom": 0.66, "dimensions_of_bonding": 3, "is_polar": false, "nearest_neighbours_Å": {"Ni–Ni": 2.53, "Ni–Sb": 2.54, "Ni–Hf": 2.72}, "neighbours": {"Ni": "4 Ni (1 at 2.53 and 3 at 2.89 Å), 3 Sb at 2.54 Å and 4 Hf (3 at 2.72 and 1 at 2.85 Å)", "Hf": "8 Ni (6 at 2.72 and 2 at 2.85 Å) and 6 Sb at 3.17 Å", "Sb": "6 Ni at 2.54 Å and 6 Hf at 3.17 Å"}, "lowest_mixture_of_other_formulas": [{"formula": "Hf3Ni4Sb4", "space_group": "I-42m", "share_of_atoms": 0.611, "formation_energy_eV_per_atom": -0.67, "structure_is_from": "OQMD"}, {"formula": "HfNi3", "space_group": "R-3m", "share_of_atoms": 0.333, "formation_energy_eV_per_atom": -0.498, "structure_is_from": "the Materials Project"}, {"formula": "NiSb", "space_group": "P6_3/mmc", "share_of_atoms": 0.056, "formation_energy_eV_per_atom": -0.255, "structure_is_from": "the Materials Project"}], "energy_above_that_mixture_meV_per_atom": 50}, "structure": {"cell": {"a": 4.178, "c": 8.232}, "sites": [["Ni", "4f", "1/3", "2/3", 0.5966], ["Hf", "2c", "1/3", "2/3", 0.25], ["Sb", "2a", 0, 0, 0]], "relaxed_in": "r²SCAN", "before_relaxation": {"source": "a calculated one from the Materials Project", "space_group": "P6_3/mmc", "cell": {"a": 4.173, "c": 8.22}, "sites": [["Ni", "4f", "1/3", "2/3", 0.5966], ["Hf", "2c", "1/3", "2/3", 0.25], ["Sb", "2a", 0, 0, 0]]}}, "notes_on_the_results": {"notes": ["Learned potentials relaxed some other structures of this formula and put them higher, and DFT didn't calculate them, so one may still be lower. Of those with another symmetry than this one, the nearest is in space group Fm-3m, and is estimated to lie about 160 meV per atom higher.", "No lower state came from starting with parallel or opposed spins."]}, "run_times": {"relaxation_and_ground_state": ["r²SCAN single point, 10 runs (8 atoms): from 4 s (405 k-points, light settings) to 12 s (405 k-points, spin-polarised, light settings) on 4 vCPUs (AMD EPYC), summing to 83 s.", "r²SCAN single point, 2 runs (16 atoms, 250 k-points, spin-polarised, light settings): 14 to 18 s each on 16 vCPUs (AMD EPYC).", "r²SCAN relaxation (8 atoms, 405 k-points, 5 steps): 15 s on 4 vCPUs (AMD EPYC).", "r²SCAN single point with band energies (8 atoms, 500 k-points, bands at 158 k-points): 16 s on 4 vCPUs (AMD EPYC).", "r²SCAN single point with density of states (8 atoms, 196 k-points, 1,568-point k-mesh for the density of states): 13 s on 4 vCPUs (AMD EPYC).", "r²SCAN+SOC single point with density of states (8 atoms, 196 k-points, 1,568-point k-mesh for the density of states): 17 s on 16 vCPUs (AMD EPYC).", "Together these used 22 vCPU-minutes."]}}